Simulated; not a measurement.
{"formula": "Cu2NiTaO6", "space_group": "P1", "property": "a calculation that gave no result", "of": {"calculation": "magnetocrystalline anisotropy", "settings": {"functional": "r2SCAN", "self-consistent": false}}, "method": {"name": "magnetocrystalline anisotropy, for the crystal as relaxed in r²SCAN+U (U = 3 eV on Cu and 2.4 eV on Ni)", "program": "dft"}, "notes": ["The remaining notes are on the crystal's structure and ground state.", "In our tests on ten oxides and oxychlorides of divalent Cu, the gap in r²SCAN with a U missed measured ones by 0.4 eV on average, and was from 1.0 too narrow to 0.4 too wide.", "r²SCAN+U can choose the wrong magnetic order, or give one to a crystal that really has none.", "Where Cu is beyond divalent, the gap and the moments can be false: r²SCAN with a U gave both to LaCuO₃, whose films are paramagnetic metals (Wang et al., arXiv:2504.07369, 2025)."], "caution": "The crystal's structure or ground state is in some doubt; see the notes after the results.", "structure": {"cell": {"a": 5.007, "b": 5.084, "c": 5.405, "alpha": 63.45, "beta": 89.26, "gamma": 61.29}, "sites": [["Cu", "1a", 0, 0, 0], ["Cu", "1a", 0.5117, -0.0131, 0.5101], ["Ni", "1a", 0.793, 0.4103, 0.398], ["Ta", "1a", 0.2972, 0.4037, 0.9065], ["O", "1a", 0.071, 0.5398, 0.1757], ["O", "1a", 0.2277, 0.8639, 0.7151], ["O", "1a", 0.39, 0.9088, 0.206], ["O", "1a", 0.5915, 0.2006, 0.7073], ["O", "1a", 0.7033, 0.1919, 0.206], ["O", "1a", 0.9379, 0.4669, 0.7147]], "relaxed_in": "r²SCAN+U (U = 3 eV on Cu and 2.4 eV on Ni)", "starting_structure": "a calculated one from the Alexandria database"}, "ground_state": {"method": "r²SCAN+U", "program": "dft", "energy_above_hull_meV_per_atom": 108, "magnetic_order": "ferrimagnetic", "kind_of_order_is_decided_in_this_method": false}, "notes_on_the_results": {"notes": ["The anisotropy is not settled, since the spins' response to spin–orbit coupling comes out unstable. An unstable response may be the method's fault, or the calculated collinear order may be no minimum.", "The remaining notes are on the crystal's structure and ground state.", "The magnetic order is undecided, since the lowest states are too close to rank with confidence.", "The gap depends on the order: in r²SCAN+U and on the same k-points, another state, with opposed spins and no net moment, has a gap that is 0.13 eV wider."]}, "run_times": {"this_calculation": ["r²SCAN single point with force-theorem magnetic anisotropy, stopped by an error, 3 runs (10 atoms, 180 k-points, spin-polarised): 58 to 93 s each on 16 vCPUs (AMD EPYC), summing to 3.9 min."]}}